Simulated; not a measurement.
{"formula": "Ca3EuCl4F4", "space_group": "P4mm", "property": "band gap", "method": {"name": "HSE06, without phonons or spin–orbit coupling", "program": "our DFT code", "known_error": "In our tests on three rock-salt chalcogenides of divalent europium, HSE06's gap was 1 to 1.5 eV narrower than the measured one, and we have no test on its other compounds."}, "notes": ["The least direct gap is taken within one spin.", "With divalent europium this gap depends on the code: VASP's is usually about 0.3 eV narrower than our DFT code's.", "HSE06 with spin–orbit coupling isn't set up here for magnets.", "The remaining notes are on the crystal's structure and ground state.", "r²SCAN can make the volume of a compound of divalent Eu 5% too small.", "r²SCAN puts europium's filled 4f states too high, so the real gap may be much wider than r²SCAN's.", "r²SCAN can choose the wrong magnetic order, or give one to a crystal that really has none."], "caution": "The crystal's structure or ground state is in some doubt; see the notes after the results.", "structure": {"cell": {"a": 3.93, "c": 13.743}, "sites": [["Ca", "1a", 0, 0, 0], ["Ca", "1a", 0, 0, 0.4884], ["Ca", "1b", 0.5, 0.5, 0.1898], ["Eu", "1b", 0.5, 0.5, 0.6924], ["Cl", "1a", 0, 0, 0.2664], ["Cl", "1a", 0, 0, 0.771], ["Cl", "1b", 0.5, 0.5, 0.4081], ["Cl", "1b", 0.5, 0.5, 0.9193], ["F", "2c", 0.5, 0, 0.0935], ["F", "2c", 0.5, 0, 0.5827]], "relaxed_in": "r²SCAN", "starting_structure": "a calculated one, made by putting other elements into a structure from the Materials Project or the Crystallography Open Database and relaxing it with the learned potential PET-OMat"}, "values": {"band_gap_eV": 3.23, "gap_type": "indirect", "valence_top_at": "A", "conduction_bottom_at": "Γ", "least_direct_gap_eV": 3.29, "least_direct_gap_at": "Γ", "band_gap_with_spin_orbit_eV": null}, "ground_state": {"method": "r²SCAN", "program": "our DFT code", "energy_above_hull_meV_per_atom": 6, "band_gap_eV": 1.17, "magnetic_order": "ferromagnetic", "kind_of_order_is_decided_in_this_method": false}, "notes_on_the_results": {"notes": ["Both edges belong to the majority spin.", "The remaining notes are on the crystal's structure and ground state.", "The magnetic order is undecided, since the lowest states are too close to rank with confidence."]}, "run_times": {"this_property": ["Our DFT code, HSE06 single point with band energies (12 atoms, 36 k-points, bands at 3 k-points, spin-polarised): 23 s on 16 vCPUs (AMD EPYC 9R45)."]}}